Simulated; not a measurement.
{"formula": "Cr3W(PO4)6", "space_group": "P1", "property": "magnetic ground state among collinear orders", "method": {"name": "r²SCAN+U (U = 1 eV on Cr and 3 eV on W)", "program": "dft", "known_error": "On oxides and halides with a U in our tests, it told rightly whether a magnet has a net moment or is an antiferromagnet in 158 of 184, missed measured ordered moments by 0.3 μB on average, and gave an order to 10 of 11 that really have none. Its competing phases and elements may have used one too. Put on one zero, their energies agreed within 0.13 meV per atom in nine of ten, but about one magnetic run in fifty ended in another state."}, "notes": ["The moments are spins alone, and a site's is that within a sphere whose radius is about 0.4 of its atom's shortest bond.", "A label such as Cr1 counts that element's sites, in the structure's order.", "The values with spin–orbit coupling rest on a further run, with no atom moved and the spins started along c. All the others leave it out.", "With a U, an order of the d orbitals can distort a crystal far more than it really does."], "caution": "Some of these results are doubtful; see the notes after them.", "structure": {"cell": {"a": 8.269, "b": 8.277, "c": 8.659, "alpha": 61.6, "beta": 61.64, "gamma": 60.09}, "sites": [["Cr", "1a", 0, 0, 0], ["Cr", "1a", 0.2056, 0.2193, 0.3548], ["Cr", "1a", 0.4999, 0.5048, 0.4848], ["W", "1a", 0.7135, 0.7189, 0.8424], ["P", "1a", 0.1119, 0.3837, 0.6667], ["P", "1a", 0.3144, 0.893, 0.179], ["P", "1a", 0.3807, 0.8331, 0.6654], ["P", "1a", 0.6054, 0.3181, 0.1803], ["P", "1a", 0.8281, 0.1168, 0.6691], ["P", "1a", 0.8847, 0.6114, 0.1838], ["O", "1a", 0.0205, 0.0924, 0.5092], ["O", "1a", 0.0418, 0.4052, 0.2091], ["O", "1a", 0.056, 0.2308, 0.8496], ["O", "1a", 0.0775, 0.3806, 0.5115], ["O", "1a", 0.1146, 0.964, 0.1559], ["O", "1a", 0.2333, 0.8511, 0.8501], ["O", "1a", 0.3142, 0.3746, 0.6301], ["O", "1a", 0.3354, 0.0497, 0.2034], ["O", "1a", 0.3375, 0.6965, 0.33], ["O", "1a", 0.367, 0.0261, 0.5093], ["O", "1a", 0.3748, 0.6766, 0.624], ["O", "1a", 0.3953, 0.3423, 0.2209], ["O", "1a", 0.4768, 0.8579, 0.9933], ["O", "1a", 0.5872, 0.7612, 0.687], ["O", "1a", 0.6301, 0.354, 0.3255], ["O", "1a", 0.6528, 0.4851, 0.9947], ["O", "1a", 0.6672, 0.314, 0.6353], ["O", "1a", 0.6934, 0.6276, 0.3406], ["O", "1a", 0.7511, 0.1221, 0.1586], ["O", "1a", 0.7597, 0.9565, 0.6951], ["O", "1a", 0.844, 0.6608, 0.0038], ["O", "1a", 0.857, 0.0598, 0.851], ["O", "1a", 0.9566, 0.586, 0.6981], ["O", "1a", 0.9607, 0.7611, 0.1493]], "relaxed_in": "r²SCAN+U (U = 1 eV on Cr and 3 eV on W)", "starting_structure": "a calculated one from the Materials Project"}, "values": {"magnetic_order": "ferromagnetic", "kind_of_order_is_decided_in_this_method": true, "net_moment_μB_per_formula_unit": 6.0, "magnetisation_T": 0.16, "site_moments_μB": {"Cr1": 1.72, "Cr2": 1.79, "Cr3": 1.79, "O15": -0.05, "O22": -0.03, "O2": -0.05, "O1": -0.03, "O5": -0.06, "O11": -0.05}, "with_spin_orbit": {"sizes_of_spin_moments_μB": {"Cr": 1.77}, "net_spin_moment_μB_per_formula_unit": 6.0}, "without_it_on_the_same_k_points": {"sizes_of_spin_moments_μB": {"Cr": 1.77}, "net_spin_moment_μB_per_formula_unit": 6.0}, "list_of_orders": [{"order": "parallel spins", "energy_meV_per_magnetic_atom": 0}, {"order": "spins opposed in none of the Cr1–Cr2 pairs at 4.67 Å, half of the Cr2–Cr3 pairs at 4.84 Å, half at 4.86 Å and half of the Cr1–Cr2 pairs at 5.38 Å", "energy_meV_per_magnetic_atom": 5.8}, {"order": "spins opposed in none of the Cr1–Cr2 pairs at 4.67 Å, none of the Cr2–Cr3 pairs at 4.84 Å, all at 4.86 Å and none of the Cr1–Cr2 pairs at 5.38 Å", "energy_meV_per_magnetic_atom": 6.4}, {"order": "spins opposed in all of the Cr1–Cr2 pairs at 4.67 Å, none of the Cr2–Cr3 pairs at 4.84 Å, none at 4.86 Å and none of the Cr1–Cr2 pairs at 5.38 Å", "energy_meV_per_magnetic_atom": 8.8}]}, "ground_state": {"method": "r²SCAN+U", "program": "dft", "energy_above_hull_meV_per_atom": 28}, "notes_on_the_results": {"notes": ["By their coarse meshes of k-points, the list's energies can be several meV off.", "The crystal's relaxation began in space group R3 with 34 atoms in the primitive cell, and didn't keep that symmetry.", "This is the lowest state found from 34 collinear starts. The list's distances and energies, per Cr, are from rougher runs with fewer k-points, on the structure relaxed from parallel spins. With the full k-points, and relaxed only where that promised a gain, the best other state of short period lies 6.4 meV per Cr higher. An order that turns over less often, as with two layers up and two down, lies closer to parallel spins, at +5.5 meV per Cr with the full k-points, but isn't counted as the best other state. The list leaves out further states, from +7.6 up.", "The electrons with a U may settle in several states, and this is the lowest that a search found in this cell. The orbitals with a U have less symmetry than the starting structure, and the atoms were free to follow.", "In our tests on oxides of tetravalent or pentavalent Cr, so narrow a gap in r²SCAN with a U was typically a quarter of HSE06's. So it may be several times too narrow, though the only one that we could set against measurement was too wide."]}}